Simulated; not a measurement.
{"formula": "Mn3RhP2", "space_group": "Pmc2_1", "property": "magnetocrystalline anisotropy and orbital moments", "method": {"name": "r²SCAN with spin–orbit coupling, in the projected form, by second variation, summed by tetrahedra, without the spins' canting", "program": "dft", "known_error": "On 20 ferromagnetic metals in our tests, given their measured structures and orders, it had the measured easy direction for 16 and the anisotropy constant within a factor of two for 10, but another order can reverse its sign. r²SCAN has no unique form for spins that can tilt. On 60 random magnets with small cells, in the DFT code but with smearing, older PAW data and coarser k-meshes, the spin–orbit part in its multicollinear form, which we trust less, differed from the projected form's by a median of 21%, and had the other sign for 6."}, "notes": ["These values belong to the calculated collinear order, which may well not be the real one, and another order would have others.", "The anisotropy field is 2K/M, the magnetic hardness is √(K/μ₀M²), and the bound on the energy product is for a coercivity as large as that field.", "The anisotropy is for 0 K, and includes the dipolar energy. We haven't tested the orbital moments against measurements.", "The remaining notes are on the crystal's structure and ground state.", "r²SCAN can give a metal moments that are too large, or that the real one lacks, and can choose the wrong order.", "r²SCAN's large moments on Mn made several metals' volumes over 5% too large in our tests."], "values": {"anisotropy_constant_MJ_per_m3": 1.0, "anisotropy_energy_meV_per_magnetic_atom": 0.17, "easy_axis": "c", "hard_axis": "b", "direction_is_clear_of_the_k_point_error": true, "anisotropy_field_T": 4.0, "magnetic_hardness_parameter": 1.78, "bound_on_the_energy_product_kJ_per_m3": 79, "spin_magnetisation_T": 0.63, "orbital_moments_μB": {"spins along c": {"Mn1": 0.014, "Mn2": 0.016, "Mn3": 0.012, "Rh": 0.018, "P2": -0.001}, "spins along a": {"Mn1": 0.01, "Mn2": 0.011, "Mn3": 0.014, "Rh": 0.012, "P2": -0.003}}}, "structure": {"cell": {"a": 3.66, "b": 7.098, "c": 6.189}, "sites": [["Mn", "2a", 0, 0.0828, 0], ["Mn", "2a", 0, 0.3176, 0.3882], ["Mn", "2b", 0.5, 0.423, 0.06], ["Rh", "2b", 0.5, 0.1794, 0.6756], ["P", "2a", 0, 0.3771, 0.7726], ["P", "2b", 0.5, 0.1314, 0.2877]], "relaxed_in": "r²SCAN", "starting_structure": "a calculated one, made by putting other elements into a structure from the Materials Project or the Crystallography Open Database and relaxing it with the learned potential PET-OMat"}, "ground_state": {"method": "r²SCAN", "program": "dft", "energy_above_hull_meV_per_atom": 7, "magnetic_order": "ferrimagnetic"}, "notes_on_the_results": {"notes": ["In the calculated order, spins are opposed in all of the Mn2–Mn3 pairs at 2.81 Å and in all at 2.83 Å. An element's sites are numbered as they come in the structure. The real crystal's pattern can be another.", "Spin–orbit coupling is added to the collinear state by second variation. In r²SCAN the spin moments within atomic spheres are Mn1 3.68, Mn2 −2.85, Mn3 3.66 μB.", "The easiest direction is c. Spins along a cost 0.167 meV per magnetic atom more, and along b, the hardest, 0.356. The barrier between the first two is K = 1.00 MJ/m³, to within about 0.06 from the k-points and how they are summed.", "In meV per magnetic atom, the energy along a less that along c is made of +0.174 from spin–orbit coupling in second variation with smearing, +0.011 from removing the smearing and −0.017 from the dipolar fields between the atoms (without a sample's shape). Half the change in each element's spin–orbit energy is Mn +0.044, Rh +0.132, P −0.007. That splits what two elements cause together equally between them, and would add up to the first part if second order were exact.", "Orbital moments are means over a site's atoms, projected on orthogonalised (Löwdin) atomic orbitals, in second variation, and positive where parallel to the atom's spin.", "The dipolar part is summed over the spin density of the run without spin–orbit coupling. It leaves out each atom's field on itself, taking an atom to be all the points that lie nearest to it. With touching spheres as the atoms, it would be −0.016 meV per magnetic atom, in place of −0.017.", "In its projected form, r²SCAN sees the spin density only along the direction that is being tested, so a tilt of the spins away from that direction has no exchange field. Symmetry lets the spins cant when they lie along some of these directions. The projected form leaves out the energy of that canting, which can exceed the whole anisotropy, and reverse its sign.", "The finest k-mesh has 2,048 points. The directions' energies are summed on it by tetrahedra, which have no smearing but converge more slowly with the k-mesh. The density, the spin and orbital moments and the elements' shares have a Gaussian smearing of 0.1 eV. The PAW data and the cutoff, of 528 eV, are the defaults of the DFT code."]}, "run_times": {"this_property": ["r²SCAN single point (12 atoms, 256 k-points, spin-polarised): 26 s on 8 vCPUs (Intel Xeon).", "NumPy and SciPy, dipolar sum over the spin density: 4 s on 8 vCPUs (Intel Xeon).", "r²SCAN single point with force-theorem magnetic anisotropy, continued from the converged state (12 atoms, 256 k-points, 2,048-point k-mesh for the non-self-consistent bands, spin-polarised): 4.8 min on 8 vCPUs (Intel Xeon).", "Together these used 43 vCPU-minutes."]}}